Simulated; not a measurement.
{"formula": "CsRbCdGe", "space_group": "Amm2", "property": "effective masses", "method": {"name": "r²SCAN without spin–orbit coupling or phonons, as the bare bands' conductivity masses, averaged over each edge's carriers at 300 K", "program": "The DFT code and BoltzTraP2 26.3.1", "known_error": "In our tests against HSE06 with spin–orbit coupling, r²SCAN's mean masses were 8% off for the electrons of 12 semiconductors and 13% off for the holes of nine, which were mostly too light."}, "notes": ["A carrier's mass is the harmonic mean over directions.", "The distance to the next band is the least at one k-point, among the states within 0.1 eV of the edge."], "caution": "The crystal's structure or ground state is in some doubt; see the notes after the results.", "structure": {"cell": {"a": 6.636, "b": 11.4, "c": 8.389}, "sites": [["Cs", "4d", 0, 0.1687, 0], ["Rb", "4e", 0.5, 0.1683, 0.2827], ["Cd", "4c", 0.2493, 0, 0.6364], ["Ge", "2a", 0, 0, 0.3972], ["Ge", "2b", 0.5, 0, 0.8754]], "relaxed_in": "r²SCAN", "starting_structure": "a calculated one from the Open Quantum Materials Database"}, "values": {"electron_mass_mₑ": 0.39, "electron_masses_by_direction_mₑ": {"along a": 0.33, "along b": 0.35, "along c": 0.51}, "electron_density_of_states_mass_mₑ": 0.36, "effective_density_of_conduction_states_at_300_K_per_cm3": 5.4e+18, "conduction_bottom_at": "Γ", "distance_to_the_next_conduction_band_eV": 0.44, "hole_mass_mₑ": 1.5, "hole_masses_by_direction_mₑ": {"along b": 0.91, "along c": 2.2, "along a": 2.5}, "hole_density_of_states_mass_mₑ": 1.7, "effective_density_of_valence_states_at_300_K_per_cm3": 5.5e+19, "valence_top_at": "Γ", "distance_to_the_next_valence_band_eV": 0.53}, "ground_state": {"method": "r²SCAN", "program": "dft", "energy_above_hull_meV_per_atom": 7, "magnetic_order": "none"}, "notes_on_the_results": {"notes": ["The remaining notes are on the crystal's structure and ground state.", "In r²SCAN, a gap as narrow as this crystal's is often half the real one, or less."]}, "run_times": {"this_property": ["r²SCAN single point with band energies, 2 runs (8 atoms, 72 k-points): 30 s (bands at 36 k-points) and 39 s (bands at 57 k-points) on 4 vCPUs (Intel Xeon).", "r²SCAN single point with band energies, 4 runs (8 atoms, 72 k-points): from 17 s (bands at 250 k-points) to 34 s (bands at 320 k-points) on 16 vCPUs (Intel Xeon), summing to 96 s.", "BoltzTraP2, band interpolation and Boltzmann transport (8 atoms, 5 bands, 521 irreducible k-points): 8 s on 4 vCPUs (AMD EPYC).", "Together these used 31 vCPU-minutes."]}}